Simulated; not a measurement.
{"material": "Al₀.₆₂₅Ga₀.₃₇₅N/Al₀.₀₆₂₅Ga₀.₉₃₇₅N on AlN(0001)", "family": "junctions of wurtzite nitrides and oxides", "design": {"substrate": "AlN", "face": "0001", "first": "Al0.625Ga0.375N", "second": "Al0.0625Ga0.9375N"}, "junction": "Al₀.₆₂₅Ga₀.₃₇₅N/Al₀.₀₆₂₅Ga₀.₉₃₇₅N on AlN(0001)", "substrate": "AlN", "face": "0001", "method": "VASP. Each layer is strained to the substrate's lattice and relaxed in r²SCAN+rVV10. Its band edges are HSE06's, plus the shift that spin–orbit coupling gives the valence edge in r²SCAN. A superlattice of the two, relaxed in r²SCAN, lines them up. An alloy's conduction edge is the centre of its lowest unfolded valley.", "check_against_measurements": {"summary": "Against ten measured wurtzite junctions, all with GaN or ZnO as one side, changes in the barrier for holes were worse than predicting none. That comes from ScAlN on GaN, which missed a second-hand value (Jin et al., 2020, as quoted by Lonergan et al., 2026) by 0.79 eV. Our DFT code gives the same barrier within 0.01, and the cause is unchecked. Scandium was left out of these rules after that was seen. The other nine missed by 0.07 on average, where their measured barriers average only 0.11 and none is over 0.25, so they miss the bar too. Of four barriers for electrons, two came out at about half the measured value, and one at over twice it. Larger barriers are unchecked, and the gaps weren't scored.", "properties": {"barrier for electrons": {"bar": "missed, with only four measured junctions against the six needed, which were 0.18 eV off on barriers that average 0.33", "least_change_taken_as_resolved": "0.35 eV"}, "barrier for holes": {"bar": "missed, with an error in a change of 0.25 eV, or 0.09 without one junction with scandium, where predicting no change has 0.17 and the bar is half of that", "least_change_taken_as_resolved": "0.35 eV"}}, "failed": {"barrier for holes, counting one junction with scandium, which was then left out of the family": "an error in a change of 0.25 eV, against a bar of 0.09 and 0.17 for predicting no change"}}, "limits": "The atoms are at rest and the interfaces abrupt. Each layer is taken as coherent and uniform, whether or not it could be grown so. This method's gaps are mostly too small, by up to about 0.3 eV in cubic III–V compounds, 0.5 in cubic II–VI ones and 0.9 in ZnO, so it can close a narrow gap that is really open. On this polar face the layers' polarisation gives them fields. The barriers are the steps at the interfaces, without those. An alloy's small cell can split its top valence bands without any strain, which lifts its valence edge. The small cell also mixes the valleys, so the conduction edge can lie 0.3 eV above the cell's lowest level, and is then uncertain by about 0.1. The line-up is the mean over two cuts of the alloy's cell, of which the first is shown.", "definition": "A barrier is the step in energy that a carrier meets in passing from the first layer into the second, as the mean of the superlattice's two interfaces. For electrons it is the second layer's conduction edge less the first's, and for holes the first layer's valence edge less the second's.", "barriers_eV": {"HSE06": {"electrons": -0.695, "holes": -0.541}, "HSE06 with spin–orbit coupling": {"electrons": -0.695, "holes": -0.544}}, "alignment_as_calculated": "of type I, with both carriers in the second layer", "fields_along_0001_in_the_superlattices_layers_MV_per_cm": [2.8, -2.6], "first_layer": {"material": "Al0.625Ga0.375N", "cell": "one special quasirandom structure of 32 atoms", "unstrained_a_by_Vegards_law_A": 3.132, "mean_strain_in_plane_percent": -0.96, "strain_along_growth_axis_percent": 0.65, "mean_tensile_stress_in_plane_GPa": -4.4, "mean_bond_lengths_A": {"Al–N": 1.884, "Ga–N": 1.933}, "band_gap_eV": {"HSE06": 4.692, "HSE06 with spin–orbit coupling": 4.692}, "HSE06_valleys_above_conduction_edge_eV": {"Γ": [0.0], "U": [1.19, 1.21, 1.19], "K": [1.5], "M": [2.11, 2.19, 2.11]}, "r2SCAN_splitting_of_top_two_valence_bands_by_strain_and_the_cells_low_symmetry_eV": 0.086, "structure_before_relaxing": {"cell_A": [[6.204, 0.0, 0.0], [-3.102, 5.373, 0.0], [0.0, 0.0, 10.156]], "symbols": ["Al", "N", "Al", "N", "Al", "N", "Ga", "N", "Al", "N", "Ga", "N", "Ga", "N", "Al", "N", "Al", "N", "Al", "N", "Al", "N", "Ga", "N", "Al", "N", "Ga", "N", "Ga", "N", "Al", "N"], "positions_A": [[-0.0, 1.791, 1.27], [-0.0, 1.791, 3.174], [1.551, 0.895, 3.809], [1.551, 0.895, 0.635], [-0.0, 1.791, 6.348], [-0.0, 1.791, 8.252], [1.551, 0.895, 8.887], [1.551, 0.895, 5.713], [-1.551, 4.477, 1.27], [-1.551, 4.477, 3.174], [-0.0, 3.582, 3.809], [-0.0, 3.582, 0.635], [-1.551, 4.477, 6.348], [-1.551, 4.477, 8.252], [-0.0, 3.582, 8.887], [-0.0, 3.582, 5.713], [3.102, 1.791, 1.27], [3.102, 1.791, 3.174], [4.653, 0.895, 3.809], [4.653, 0.895, 0.635], [3.102, 1.791, 6.348], [3.102, 1.791, 8.252], [4.653, 0.895, 8.887], [4.653, 0.895, 5.713], [1.551, 4.477, 1.27], [1.551, 4.477, 3.174], [3.102, 3.582, 3.809], [3.102, 3.582, 0.635], [1.551, 4.477, 6.348], [1.551, 4.477, 8.252], [3.102, 3.582, 8.887], [3.102, 3.582, 5.713]]}, "structure_after_relaxing": {"cell_A": [[6.204, 0.0, 0.0], [-3.102, 5.373, 0.0], [0.0, 0.0, 10.164]], "symbols": ["Al", "N", "Al", "N", "Al", "N", "Ga", "N", "Al", "N", "Ga", "N", "Ga", "N", "Al", "N", "Al", "N", "Al", "N", "Al", "N", "Ga", "N", "Al", "N", "Ga", "N", "Ga", "N", "Al", "N"], "positions_A": [[0.0, 1.791, 1.277], [0.0, 1.751, 3.165], [1.551, 0.898, 3.792], [1.551, 0.901, 0.69], [-0.0, 1.784, 6.332], [-0.0, 1.829, 8.224], [1.551, 0.906, 8.906], [1.551, 0.931, 5.697], [-1.551, 4.474, 1.25], [-1.551, 4.517, 3.137], [-0.0, 3.582, 3.792], [0.0, 3.573, 0.646], [-1.551, 4.483, 6.366], [-1.551, 4.441, 8.319], [0.0, 3.573, 8.91], [0.0, 3.547, 5.73], [3.102, 1.791, 1.277], [3.102, 1.751, 3.165], [4.653, 0.898, 3.792], [4.653, 0.901, 0.69], [3.102, 1.784, 6.332], [3.102, 1.829, 8.224], [4.653, 0.906, 8.906], [4.653, 0.931, 5.697], [1.551, 4.474, 1.25], [1.551, 4.517, 3.137], [3.102, 3.582, 3.792], [3.102, 3.573, 0.646], [1.551, 4.483, 6.366], [1.551, 4.441, 8.319], [3.102, 3.573, 8.91], [3.102, 3.547, 5.73]]}}, "second_layer": {"material": "Al0.0625Ga0.9375N", "cell": "one special quasirandom structure of 32 atoms", "unstrained_a_by_Vegards_law_A": 3.177, "mean_strain_in_plane_percent": -2.36, "strain_along_growth_axis_percent": 1.19, "mean_tensile_stress_in_plane_GPa": -11.5, "mean_bond_lengths_A": {"Al–N": 1.872, "Ga–N": 1.924}, "band_gap_eV": {"HSE06": 3.456, "HSE06 with spin–orbit coupling": 3.453}, "HSE06_valleys_above_conduction_edge_eV": {"Γ": [0.0], "U": [1.89, 1.89, 1.89], "K": [2.5], "M": [3.21, 3.21, 3.21]}, "r2SCAN_splitting_of_top_two_valence_bands_by_strain_and_the_cells_low_symmetry_eV": 0.005, "structure_before_relaxing": {"cell_A": [[6.204, 0.0, 0.0], [-3.102, 5.373, 0.0], [0.0, 0.0, 10.485]], "symbols": ["Al", "N", "Ga", "N", "Ga", "N", "Ga", "N", "Ga", "N", "Ga", "N", "Ga", "N", "Ga", "N", "Ga", "N", "Ga", "N", "Ga", "N", "Ga", "N", "Ga", "N", "Ga", "N", "Ga", "N", "Ga", "N"], "positions_A": [[-0.0, 1.791, 1.311], [-0.0, 1.791, 3.277], [1.551, 0.895, 3.932], [1.551, 0.895, 0.655], [-0.0, 1.791, 6.553], [-0.0, 1.791, 8.519], [1.551, 0.895, 9.175], [1.551, 0.895, 5.898], [-1.551, 4.477, 1.311], [-1.551, 4.477, 3.277], [-0.0, 3.582, 3.932], [-0.0, 3.582, 0.655], [-1.551, 4.477, 6.553], [-1.551, 4.477, 8.519], [-0.0, 3.582, 9.175], [-0.0, 3.582, 5.898], [3.102, 1.791, 1.311], [3.102, 1.791, 3.277], [4.653, 0.895, 3.932], [4.653, 0.895, 0.655], [3.102, 1.791, 6.553], [3.102, 1.791, 8.519], [4.653, 0.895, 9.175], [4.653, 0.895, 5.898], [1.551, 4.477, 1.311], [1.551, 4.477, 3.277], [3.102, 3.582, 3.932], [3.102, 3.582, 0.655], [1.551, 4.477, 6.553], [1.551, 4.477, 8.519], [3.102, 3.582, 9.175], [3.102, 3.582, 5.898]]}, "structure_after_relaxing": {"cell_A": [[6.204, 0.0, 0.0], [-3.102, 5.373, 0.0], [0.0, 0.0, 10.459]], "symbols": ["Al", "N", "Ga", "N", "Ga", "N", "Ga", "N", "Ga", "N", "Ga", "N", "Ga", "N", "Ga", "N", "Ga", "N", "Ga", "N", "Ga", "N", "Ga", "N", "Ga", "N", "Ga", "N", "Ga", "N", "Ga", "N"], "positions_A": [[0.0, 1.791, 1.31], [-0.0, 1.791, 3.197], [1.544, 0.9, 3.923], [1.517, 0.915, 0.663], [0.0, 1.791, 6.551], [-0.0, 1.791, 8.487], [1.549, 0.897, 9.176], [1.549, 0.897, 5.865], [-1.55, 4.478, 1.319], [-1.552, 4.477, 3.258], [-0.0, 3.573, 3.923], [0.0, 3.543, 0.663], [-1.549, 4.479, 6.548], [-1.548, 4.479, 8.492], [-0.0, 3.579, 9.176], [0.0, 3.579, 5.865], [3.102, 1.79, 1.319], [3.102, 1.792, 3.258], [4.66, 0.9, 3.923], [4.687, 0.915, 0.663], [3.102, 1.788, 6.548], [3.102, 1.787, 8.492], [4.655, 0.897, 9.176], [4.655, 0.897, 5.865], [1.55, 4.478, 1.319], [1.552, 4.477, 3.258], [3.102, 3.582, 3.937], [3.102, 3.582, 0.639], [1.549, 4.479, 6.548], [1.548, 4.479, 8.492], [3.102, 3.582, 9.162], [3.102, 3.582, 5.877]]}}, "superlattice_before_relaxing": {"cell_A": [[6.204, 0.0, 0.0], [-3.102, 5.373, 0.0], [0.0, 0.0, 30.935]], "symbols": ["Al", "N", "Al", "N", "Al", "N", "Ga", "N", "Al", "N", "Ga", "N", "Ga", "N", "Al", "N", "Al", "N", "Al", "N", "Al", "N", "Ga", "N", "Al", "N", "Ga", "N", "Ga", "N", "Al", "N", "Al", "N", "Al", "N", "Al", "N", "Ga", "N", "Al", "N", "Al", "N", "Al", "N", "Ga", "N", "Al", "N", "Ga", "N", "Ga", "N", "Ga", "N", "Ga", "N", "Ga", "N", "Ga", "N", "Ga", "N", "Ga", "N", "Ga", "N", "Ga", "N", "Ga", "N", "Ga", "N", "Ga", "N", "Ga", "N", "Ga", "N", "Al", "N", "Ga", "N", "Ga", "N", "Ga", "N", "Ga", "N", "Ga", "N", "Ga", "N", "Ga", "N"], "positions_A": [[0.0, 1.791, 1.277], [0.0, 1.751, 3.165], [1.551, 0.898, 3.792], [1.551, 0.901, 0.69], [0.0, 1.784, 6.332], [0.0, 1.829, 8.224], [1.551, 0.906, 8.906], [1.551, 0.931, 5.697], [-1.551, 4.474, 1.25], [-1.551, 4.517, 3.137], [-0.0, 3.582, 3.792], [0.0, 3.573, 0.646], [-1.551, 4.483, 6.366], [-1.551, 4.441, 8.319], [0.0, 3.573, 8.91], [0.0, 3.547, 5.73], [3.102, 1.791, 1.277], [3.102, 1.751, 3.165], [4.653, 0.898, 3.792], [4.653, 0.901, 0.69], [3.102, 1.784, 6.332], [3.102, 1.829, 8.224], [4.653, 0.906, 8.906], [4.653, 0.931, 5.697], [1.551, 4.474, 1.25], [1.551, 4.517, 3.137], [3.102, 3.582, 3.792], [3.102, 3.573, 0.646], [1.551, 4.483, 6.366], [1.551, 4.441, 8.319], [3.102, 3.573, 8.91], [3.102, 3.547, 5.73], [0.0, 1.791, 11.441], [0.0, 1.751, 13.329], [1.551, 0.898, 13.956], [1.551, 0.901, 10.854], [-1.551, 4.474, 11.414], [-1.551, 4.517, 13.301], [-0.0, 3.582, 13.956], [0.0, 3.573, 10.81], [3.102, 1.791, 11.441], [3.102, 1.751, 13.329], [4.653, 0.898, 13.956], [4.653, 0.901, 10.854], [1.551, 4.474, 11.414], [1.551, 4.517, 13.301], [3.102, 3.582, 13.956], [3.102, 3.573, 10.81], [-0.0, 1.791, 16.556], [-0.0, 1.791, 18.443], [1.544, 0.9, 19.169], [1.517, 0.915, 15.909], [0.0, 1.791, 21.797], [-0.0, 1.791, 23.733], [1.549, 0.897, 24.422], [1.549, 0.897, 21.111], [-1.55, 4.478, 16.565], [-1.552, 4.477, 18.504], [-0.0, 3.573, 19.169], [-0.0, 3.543, 15.909], [-1.549, 4.479, 21.794], [-1.548, 4.479, 23.738], [0.0, 3.579, 24.422], [0.0, 3.579, 21.111], [3.102, 1.79, 16.565], [3.102, 1.792, 18.504], [4.66, 0.9, 19.169], [4.687, 0.915, 15.909], [3.102, 1.788, 21.794], [3.102, 1.787, 23.738], [4.655, 0.897, 24.422], [4.655, 0.897, 21.111], [1.55, 4.478, 16.565], [1.552, 4.477, 18.504], [3.102, 3.582, 19.184], [3.102, 3.582, 15.885], [1.549, 4.479, 21.794], [1.548, 4.479, 23.738], [3.102, 3.582, 24.408], [3.102, 3.582, 21.123], [-0.0, 1.791, 27.015], [-0.0, 1.791, 28.902], [1.544, 0.9, 29.628], [1.517, 0.915, 26.369], [-1.55, 4.478, 27.025], [-1.552, 4.477, 28.963], [-0.0, 3.573, 29.628], [-0.0, 3.543, 26.369], [3.102, 1.79, 27.025], [3.102, 1.792, 28.963], [4.66, 0.9, 29.628], [4.687, 0.915, 26.369], [1.55, 4.478, 27.025], [1.552, 4.477, 28.963], [3.102, 3.582, 29.643], [3.102, 3.582, 26.344]]}, "superlattice_after_relaxing": {"cell_A": [[6.204, 0.0, 0.0], [-3.102, 5.373, 0.0], [0.0, 0.0, 30.935]], "symbols": ["Al", "N", "Al", "N", "Al", "N", "Ga", "N", "Al", "N", "Ga", "N", "Ga", "N", "Al", "N", "Al", "N", "Al", "N", "Al", "N", "Ga", "N", "Al", "N", "Ga", "N", "Ga", "N", "Al", "N", "Al", "N", "Al", "N", "Al", "N", "Ga", "N", "Al", "N", "Al", "N", "Al", "N", "Ga", "N", "Al", "N", "Ga", "N", "Ga", "N", "Ga", "N", "Ga", "N", "Ga", "N", "Ga", "N", "Ga", "N", "Ga", "N", "Ga", "N", "Ga", "N", "Ga", "N", "Ga", "N", "Ga", "N", "Ga", "N", "Ga", "N", "Al", "N", "Ga", "N", "Ga", "N", "Ga", "N", "Ga", "N", "Ga", "N", "Ga", "N", "Ga", "N"], "positions_A": [[0.0, 1.786, 1.266], [0.0, 1.749, 3.156], [1.551, 0.9, 3.794], [1.548, 0.899, 0.656], [0.0, 1.785, 6.337], [0.0, 1.83, 8.226], [1.551, 0.907, 8.914], [1.551, 0.933, 5.696], [-1.551, 4.482, 1.254], [-1.55, 4.521, 3.136], [0.0, 3.582, 3.792], [0.0, 3.576, 0.667], [-1.551, 4.483, 6.371], [-1.551, 4.441, 8.321], [0.0, 3.573, 8.917], [0.0, 3.547, 5.729], [3.102, 1.785, 1.261], [3.102, 1.748, 3.152], [4.653, 0.9, 3.794], [4.656, 0.899, 0.656], [3.102, 1.786, 6.337], [3.102, 1.83, 8.226], [4.653, 0.907, 8.914], [4.653, 0.933, 5.696], [1.551, 4.482, 1.254], [1.55, 4.521, 3.136], [3.102, 3.581, 3.79], [3.102, 3.579, 0.673], [1.551, 4.483, 6.371], [1.551, 4.441, 8.321], [3.102, 3.573, 8.919], [3.102, 3.547, 5.727], [0.0, 1.793, 11.449], [0.0, 1.754, 13.333], [1.548, 0.897, 13.964], [1.551, 0.901, 10.86], [-1.55, 4.473, 11.425], [-1.548, 4.516, 13.309], [-0.0, 3.581, 13.981], [0.0, 3.574, 10.813], [3.102, 1.792, 11.453], [3.102, 1.752, 13.341], [4.656, 0.897, 13.964], [4.653, 0.901, 10.86], [1.55, 4.473, 11.425], [1.548, 4.516, 13.309], [3.102, 3.584, 13.969], [3.102, 3.574, 10.816], [-0.0, 1.783, 16.532], [-0.0, 1.786, 18.431], [1.544, 0.901, 19.16], [1.516, 0.915, 15.86], [-0.0, 1.791, 21.791], [-0.0, 1.79, 23.736], [1.549, 0.896, 24.42], [1.549, 0.897, 21.11], [-1.55, 4.488, 16.559], [-1.551, 4.48, 18.502], [-0.0, 3.57, 19.155], [-0.0, 3.546, 15.925], [-1.549, 4.477, 21.786], [-1.548, 4.478, 23.739], [-0.0, 3.579, 24.42], [-0.0, 3.578, 21.106], [3.102, 1.781, 16.541], [3.102, 1.787, 18.49], [4.66, 0.901, 19.16], [4.688, 0.915, 15.86], [3.102, 1.788, 21.789], [3.102, 1.787, 23.741], [4.655, 0.896, 24.42], [4.655, 0.897, 21.11], [1.55, 4.488, 16.559], [1.551, 4.48, 18.502], [3.102, 3.579, 19.166], [3.102, 3.584, 15.903], [1.549, 4.477, 21.786], [1.548, 4.478, 23.739], [3.102, 3.582, 24.407], [3.102, 3.58, 21.116], [-0.0, 1.79, 27.017], [0.0, 1.791, 28.911], [1.544, 0.9, 29.635], [1.517, 0.914, 26.375], [-1.55, 4.477, 27.026], [-1.551, 4.476, 28.974], [-0.0, 3.571, 29.641], [-0.0, 3.542, 26.374], [3.102, 1.789, 27.023], [3.102, 1.791, 28.97], [4.66, 0.9, 29.635], [4.687, 0.914, 26.375], [1.55, 4.477, 27.026], [1.551, 4.476, 28.974], [3.102, 3.58, 29.65], [3.102, 3.582, 26.351]]}, "run_times": ["r²SCAN+rVV10 relaxation of a strained layer in VASP, 2 runs (32 atoms): 875 to 1,339 s each on 16 vCPUs (Intel Xeon).", "r²SCAN and HSE06 levels of a strained layer in VASP, 2 runs (32 atoms): 1,803 to 2,061 s each on 16 vCPUs (AMD EPYC).", "r²SCAN levels of a strained layer, without and with spin–orbit coupling, in VASP, 2 runs (32 atoms): 700 to 803 s each on 16 vCPUs (AMD EPYC, Intel Xeon).", "r²SCAN relaxation of the superlattice in VASP, 2 runs (96 atoms): 1,259 to 3,162 s each on 60 vCPUs (AMD EPYC, Intel Xeon)."]}